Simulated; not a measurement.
{"formula": "Mo5C2", "space_group": "C2/c", "property": "plasma frequency and Fermi velocity", "method": {"name": "r²SCAN", "program": "The DFT code and BoltzTraP2 26.3.1", "known_error": "In our tests on 28 metals, its plasma frequencies missed the measured ones by 13% in the median and were mostly too high, most of all in the magnets Fe and FeSn, at 1.7 and 2.6 times the measured."}, "notes": ["BoltzTraP2 interpolated the bands from 808 irreducible k-points. The sums over the Fermi surface are at 300 K, without spin–orbit coupling. The plasma frequency is Drude's, unscreened. All electrons are taken to have one mean free path λ, which isn't calculated. Correlations that make electrons heavier are left out."], "structure": {"cell": {"a": 13.029, "b": 5.188, "c": 5.544, "beta": 104.67}, "sites": [["Mo", "4e", 0, 0.0795, 0.25], ["Mo", "8f", 0.097, 0.4077, 0.9325], ["Mo", "8f", 0.1978, 0.0915, 0.6526], ["C", "8f", 0.149, 0.2528, 0.2929]], "relaxed_in": "r²SCAN", "starting_structure": "a calculated one from the Alexandria database"}, "values": {"plasma_frequency_eV": 3.56, "rms_fermi_velocity_1e5_m_per_s": 3.22, "resistivity_times_mean_free_path_1e-16_ohm_m2": 13.4, "lowest_plasma_frequency_eV": 3.12, "highest_plasma_frequency_eV": 3.85, "resistivity_times_mean_free_path_along_best_axis_1e-16_ohm_m2": 12.0, "resistivity_times_mean_free_path_along_worst_axis_1e-16_ohm_m2": 17.1}, "ground_state": {"method": "r²SCAN", "program": "dft", "energy_above_hull_meV_per_atom": 51, "magnetic_order": "none"}, "notes_on_the_results": {"notes": ["The plasma frequency is 3.85 eV at 5° from c, 3.66 along b and 3.12 at 5° from the normal to the bc plane, with a root mean square of 3.56. On their own k-mesh, these sums have 0.61 states per eV and atom at the Fermi level.", "The resistivity times λ is 12.0 × 10⁻¹⁶ Ω m² at 8° from c, 12.3 along b and 17.1 at 8° from the normal to the bc plane, with a harmonic mean of 13.4."]}, "run_times": {"this_property": ["r²SCAN single point with band energies, 5 runs (14 atoms, 240 k-points): from 12 s (bands at 119 k-points) to 40 s (bands at 808 k-points) on 16 vCPUs (AMD EPYC), summing to 1.8 min.", "BoltzTraP2, band interpolation and Boltzmann transport, 3 runs (14 atoms): from 6 s (11 bands, 119 irreducible k-points) to 10 s (12 bands, 808 irreducible k-points) on 4 vCPUs (Intel Xeon), summing to 24 s.", "Together these used 31 vCPU-minutes."]}}